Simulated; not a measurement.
{"material": "amorphous Cu₅₈Si₂₈P₁₄", "nominal_atomic_percent": {"Cu": 58.0, "P": 14.0, "Si": 28.0}, "how_its_cells_were_made": "The learned potential PET-MAD-S 1.6 cooled 6 melts of about 100 atoms (starting temperature 1100 to 1200 K) at 12 to 13 K/ps, with its pressure corrected to DFT's, to 45% of their starting temperature, and then to 300 K in a few ps. VASP, in r²SCAN at one k-point, without spin, then relaxed each glass's atoms and volume at 0 K. So fast a quench leaves more disorder than a real glass has, and the composition may really crystallise or unmix.", "cell": "Number 2 of 6. One cell's values scatter about the glass's.", "atoms_in_the_cell": {"Cu": 58, "P": 14, "Si": 28}, "structure": {"method": "A learned potential's quench, relaxed in r²SCAN by VASP.", "cubic_cell_side_angstrom": 11.218, "positions_angstrom": {"Cu": [[10.21, 8.55, 3.61], [7.4, 3.76, 5.92], [6.53, 5.53, 10.4], [1.01, 8.55, 4.95], [7.21, 10.82, 8.18], [5.21, 3.33, 10.27], [7.59, 1.21, 5.18], [3.34, 8.29, 10.64], [2.78, 3.79, 10.46], [11.02, 6.23, 4.44], [10.17, 10.56, 1.92], [11.19, 3.98, 9.54], [4.77, 0.28, 8.49], [4.21, 5.89, 0.03], [5.24, 0.46, 4.62], [8.36, 0.96, 1.33], [8.23, 1.98, 7.54], [6.91, 6.39, 8.01], [4.42, 2.76, 7.97], [9.88, 0.16, 8.1], [6.78, 3.89, 8.43], [4.36, 5.1, 8.82], [8.64, 4.83, 4.05], [7.42, 2.74, 11.04], [5.0, 3.02, 5.45], [9.04, 7.69, 8.09], [1.81, 2.55, 8.45], [3.4, 9.26, 8.27], [8.06, 7.15, 0.52], [3.23, 4.68, 6.4], [0.16, 6.56, 8.83], [4.52, 2.5, 3.11], [10.5, 5.96, 0.02], [5.68, 4.16, 1.29], [10.21, 4.27, 5.84], [10.67, 2.49, 7.61], [4.92, 9.03, 5.11], [2.73, 9.5, 1.57], [8.47, 9.67, 0.33], [1.68, 6.58, 6.57], [0.9, 8.0, 11.12], [2.35, 3.1, 2.17], [6.38, 6.94, 5.7], [7.04, 5.77, 2.4], [0.68, 11.15, 4.62], [10.41, 9.81, 6.07], [11.0, 9.13, 8.4], [10.33, 4.38, 2.18], [4.79, 0.44, 1.91], [9.9, 2.87, 0.24], [8.65, 0.72, 10.15], [8.13, 7.3, 4.13], [7.2, 8.26, 9.68], [0.46, 2.3, 5.34], [5.9, 8.8, 7.53], [2.63, 6.93, 1.52], [6.36, 0.3, 11.11], [4.21, 6.99, 7.17]], "P": [[10.8, 1.63, 9.73], [4.09, 1.06, 6.43], [1.01, 1.4, 2.87], [5.73, 7.54, 3.51], [1.94, 1.11, 6.64], [1.11, 11.02, 1.41], [2.97, 8.54, 6.07], [4.87, 9.75, 0.82], [8.93, 9.71, 9.33], [6.69, 1.16, 2.97], [4.1, 2.39, 0.81], [6.64, 10.29, 5.92], [1.58, 9.58, 9.65], [10.16, 1.98, 2.36]], "Si": [[8.45, 9.56, 4.87], [9.4, 6.44, 2.41], [10.26, 8.3, 1.17], [5.06, 7.27, 9.4], [1.28, 4.49, 5.1], [1.37, 0.46, 10.49], [6.67, 3.47, 3.58], [3.49, 4.39, 4.01], [9.36, 2.61, 4.36], [3.41, 1.47, 9.98], [1.89, 4.95, 8.34], [5.49, 4.95, 6.71], [5.26, 9.68, 9.78], [6.61, 8.61, 1.7], [7.97, 10.29, 2.7], [8.71, 6.17, 6.2], [1.81, 5.96, 10.58], [9.8, 0.85, 5.91], [10.77, 7.44, 6.59], [8.79, 5.88, 9.59], [1.41, 10.12, 6.88], [4.5, 5.93, 2.5], [0.87, 4.1, 0.65], [9.09, 4.25, 7.87], [1.36, 5.36, 2.78], [8.29, 4.7, 0.65], [1.09, 8.18, 2.63], [6.58, 1.66, 9.13]]}}, "density": {"method": "The volume that VASP's r²SCAN gave after the learned potential's quench.", "known_error": "Against 31 measured amorphous metals it was 3% high on average, and its root-mean-square error in a change was 9%.", "g_per_cm3": 5.77}, "resistivity": {"method": "Calculated by the Kubo–Greenwood formula, in r²SCAN without spin, by our plane-wave PAW DFT code, at 500 eV on a shifted 3×3×3 mesh. The formula's delta function is broadened to a half-width of 0.1 eV at 1/e of its height. The conductivity is averaged over the axes. The structure is VASP's relaxed one, with no thermal motion, so the temperature enters only by the Fermi function. Spin–orbit coupling, localisation beyond the cell, and a real sample's impurities, voids and surfaces are left out.", "known_error": "It narrowly missed our bar on 93 measured amorphous metals with under 40% of Mn, Fe and Co. It was about 10% low on average, and the root-mean-square error of the logarithm was 26% (32% among films), against 53% for one constant. By a split made afterwards, the 71 that are based on transition metals give 21% against 28%, with 83% of clearly different pairs in the right order, where our bar is 85%. All ten that measure over 300 µΩ cm came out at 0.4 to 0.7 of that. Only one of the 93 held nitrogen, and none was a boride or phosphide of an early transition metal.", "at_300_k_microohm_cm": 246.0, "at_other_broadenings_microohm_cm": {"0.05 eV": 239.0, "0.2 eV": 250.0, "0.4 eV": 217.0}, "notes_on_the_results": {"cautions": ["The ten checked alloys that were calculated at over 200 µΩ cm came out at 0.5 to 1.4 of their measured values, and mostly too low."]}}, "density_of_states": {"method": "Our sums over the same levels, in r²SCAN without spin, by our plane-wave PAW DFT code, each broadened by exp(−x²/s²) with s = 0.15 eV, and counting both spins.", "known_error": "It wasn't checked against measurements. A measured Sommerfeld coefficient is larger than the bare one, by the electrons' coupling to vibrations and spins.", "at_the_fermi_level_per_ev_and_atom": 0.24}, "run_times": ["r²SCAN ground state and Kubo–Greenwood sums in our DFT code (100 atoms): 230 s on 16 vCPUs (AMD EPYC)."]}